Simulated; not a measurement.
{"formula": "Li2CdSnS4", "space_group": "Pmn2_1", "property": "lattice thermal conductivity", "of": {"temperature_K": 300}, "method": {"name": "the phonons' Boltzmann equation with three-phonon, four-phonon and isotope scattering, and wave-like tunnelling between branches, on forces from r²SCAN", "program": "The DFT code, phono3py 4.13 and FourPhonon 1.3, with our own scripts for the force constants", "known_error": "In our test of r²SCAN near 300 K on 44 crystals that are bonded in three dimensions, it lay typically 13% above single crystals' measured values and 50% above polycrystals', and one in ten was off by a factor of 2."}, "notes": ["The conductivity is a mean over directions, for the perfect lattice as it is at 0 K, whether or not that survives to this temperature.", "The force constants were fitted to the forces in 86 randomly displaced supercells, with Born charges found by perturbation theory with r²SCAN.", "The strongest bonds set the cubic forces' share, which says little of a loosely held atom.", "The carriers' medians are weighted by the heat that each mode carries, and that of the free path needn't be the product of the other two. These medians follow whichever modes still carry the heat, so more scattering can raise them.", "The carriers' speed along a direction is only its part that way, and the figures that name no direction are of the mean.", "Branches are counted from the lowest at each wavevector.", "The phonons' mesh has 441 wavevectors, and a listed mode's share of the heat is that of all its equivalent wavevectors together. The modes nearest Γ also stand for the longer waves that the mesh misses, so their shares, and those of the lowest frequencies, depend on the mesh.", "Tunnelling between branches is in the conductivity, and is left out of the shares of the heat and of the medians.", "An element's sites are numbered in the order in which the structure lists them.", "Wavevectors q are in the reciprocal axes of the conventional cell.", "The values leave out spin–orbit coupling.", "The remaining notes are on the crystal's structure and ground state.", "The gap in r²SCAN is typically 20 to 30% too narrow, by our tests."], "structure": {"cell": {"a": 8, "b": 6.988, "c": 6.536}, "sites": [["Li", "4b", 0.2482, 0.1684, 0], ["Cd", "2a", 0, 0.3419, 0.5], ["Sn", "2a", 0, 0.6698, 0.9977], ["S", "2a", 0, 0.3424, 0.1089], ["S", "2a", 0, 0.6847, 0.63], ["S", "4b", 0.2408, 0.8375, 0.1257]], "relaxed_in": "r²SCAN", "starting_structure": "a measured one from the Crystallography Open Database"}, "values": {"conductivity_W_per_m_K": 5.6, "conductivity_by_axis_W_per_m_K": {"a": 7.8, "b": 3.3, "c": 5.6}, "isotopically_pure_conductivity_W_per_m_K": 5.7, "conductivity_in_100_nm_grains_W_per_m_K": 2.9, "conductivity_by_axis_within_one_100_nm_grain_W_per_m_K": {"a": 4.5, "b": 1.5, "c": 2.8}, "frequency_below_which_heat_is_carried_in_100_nm_grains_cm-1": {"50%": 47, "90%": 130}, "percent_of_heat_by_the_lowest_three_branches_in_100_nm_grains": 56, "lattice_thermal_diffusivity_mm2_per_s": 3.5, "isochoric_heat_capacity_MJ_per_m3_K": 1.61, "heat_carriers": {"median_free_path_nm": 87, "median_speed_km_per_s": 1.9, "median_lifetime_ps": 43, "percent_of_heat_capacity_that_carries_half_the_heat": 0.85}, "heat_carriers_along_the_best_direction": {"median_speed_km_per_s": 1.6, "median_lifetime_ps": 34, "percent_of_heat_capacity_that_carries_half_the_heat": 1.0}, "heat_carriers_along_the_worst_direction": {"median_speed_km_per_s": 1.4, "median_lifetime_ps": 54, "percent_of_heat_capacity_that_carries_half_the_heat": 0.24}, "frequency_below_which_heat_is_carried_cm-1": {"50%": 35, "90%": 97}, "percent_of_heat_by_frequency_cm-1": {"0 to 20": 16, "20 to 40": 42, "40 to 60": 22, "60 to 80": 6, "80 to 100": 3, "100 to 120": 3, "120 to 140": 2, "over 140": 5}, "percent_of_heat_by_branch": {"1": 28, "2": 28, "3": 18, "4": 5, "5": 4, "6": 3, "7 to 48": 15}, "modes_that_carry_the_most_heat": [{"branch": 3, "at": "q = (1/7, 0, 0)", "equivalent_wavevectors": 2, "frequency_cm-1": 28, "speed_km_per_s": 4.5, "lifetime_ps": 85, "percent_of_heat": 2.8}, {"branch": 1, "at": "q = (1/7, 0, 0)", "equivalent_wavevectors": 2, "frequency_cm-1": 13, "speed_km_per_s": 2.2, "lifetime_ps": 340, "percent_of_heat": 2.6}, {"branch": 3, "at": "q = (0, 0, 1/9)", "equivalent_wavevectors": 2, "frequency_cm-1": 28, "speed_km_per_s": 4.6, "lifetime_ps": 74, "percent_of_heat": 2.4}, {"branch": 2, "at": "q = (1/7, 1/7, 1/9)", "equivalent_wavevectors": 8, "frequency_cm-1": 24, "speed_km_per_s": 2.3, "lifetime_ps": 81, "percent_of_heat": 2.3}, {"branch": 1, "at": "q = (1/7, 0, 1/9)", "equivalent_wavevectors": 4, "frequency_cm-1": 17, "speed_km_per_s": 2.1, "lifetime_ps": 180, "percent_of_heat": 2.3}, {"branch": 3, "at": "q = (1/7, 0, 1/9)", "equivalent_wavevectors": 4, "frequency_cm-1": 35, "speed_km_per_s": 4.0, "lifetime_ps": 47, "percent_of_heat": 2.1}, {"branch": 2, "at": "q = (1/7, 0, 1/9)", "equivalent_wavevectors": 4, "frequency_cm-1": 22, "speed_km_per_s": 2.8, "lifetime_ps": 95, "percent_of_heat": 2.0}, {"branch": 1, "at": "q = (0, 1/7, 1/9)", "equivalent_wavevectors": 4, "frequency_cm-1": 18, "speed_km_per_s": 1.9, "lifetime_ps": 180, "percent_of_heat": 2.0}], "heat_capacity_weighted_anharmonic_linewidth_percent_of_frequency": 1.3, "cubic_forces_at_classical_thermal_displacements_percent_of_harmonic": 22, "four_phonon_percent_of_heat_carrying_phonons_scattering": 12, "tunnelling_percent_of_conductivity": 2}, "ground_state": {"method": "r²SCAN", "program": "dft", "energy_above_hull_meV_per_atom": 0, "magnetic_order": "none"}, "notes_on_the_results": {"notes": ["The conductivity would be 15% higher without four-phonon scattering, and 1% lower in the relaxation-time approximation.", "Our own correction for the longest sound waves, which phono3py's mesh samples poorly, gives 14% of the conductivity.", "The grains' walls are taken to scatter every phonon. The conductivity in grains includes 0.11 W/(m K) of tunnelling, which was calculated again with the walls' scattering added to the modes' widths. The values by axis within one grain include tunnelling.", "By the fitted force constants, the lowest optical mode at Γ is 43 cm⁻¹, moving the atoms mostly along a, with 55% of its kinetic energy on Cd, 27% on Sn and 17% on S (17% on S3); and the lowest mode of the waves that double the cell, at q = (0, 1/2, 0), is 33 cm⁻¹, moving the atoms mostly along a, with 43% of its kinetic energy on Cd, 32% on Sn and 24% on S (17% on S3). Under 40 cm⁻¹ the fit can be off by tens of cm⁻¹, and can hide a weak instability. A mode can be low because its atoms are heavy, so these shares needn't show which atom is held most loosely.", "A separate calculation of its harmonic spectrum, by frozen waves, found no imaginary mode at its own wavevectors."]}, "run_times": {"this_property": ["Drawing of randomly displaced supercells: 2 s on 4 vCPUs (AMD EPYC).", "r²SCAN single point, 90 runs: from 6 s (80 atoms, 3 k-points) to 32 s (80 atoms, 12 k-points) on 16 vCPUs (AMD EPYC), summing to 21 min.", "r²SCAN DFPT permittivity and Born charges with their ground state (16 atoms, 48 k-points, further k-points of its own for the field's response): 51 s on 16 vCPUs (AMD EPYC).", "phono3py and FourPhonon, phonon Boltzmann transport with three-phonon scattering and randomly sampled four-phonon processes, after a fit of force constants to given forces (16 atoms, 441 three-phonon q-points): 4.4 min on 16 vCPUs (AMD EPYC).", "Together these used 6.9 vCPU-hours."]}}